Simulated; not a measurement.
{"formula": "K2La2O(BO3)2", "space_group": "P2_1/c", "property": "elastic stiffness", "method": {"name": "r²SCAN, from the stresses under strains of about 1% with the atoms relaxed, at 0 K", "program": "dft", "known_error": "In our tests of r²SCAN on semiconductors and insulators without moments, the bulk modulus was typically 6% from the measured one (167 crystals), and the shear modulus 4%, mostly too high (57)."}, "notes": ["The constants are the independent ones, in Voigt's notation, with x along a and y in the plane of a and b.", "The first three moduli are a polycrystal's, as Hill's means of Reuss's and Voigt's bounds, and they give the sound speeds and the Debye temperature. The hydrostatic bulk modulus is a single crystal's, in the limit of zero pressure. The minimum conductivity is Cahill's estimate of what vibrations alone would carry in the same solid fully disordered, at high temperature, and isn't the crystal's.", "An elastically stable crystal can still have unstable vibrations.", "The remaining notes are on the crystal's structure and ground state.", "The gap in r²SCAN is typically 20 to 30% too narrow, by our tests."], "values": {"bulk_modulus_GPa": 80.9, "shear_modulus_GPa": 37.0, "young_modulus_GPa": 96.3, "poisson_ratio": 0.3, "elastically_stable": true, "elastic_constants_GPa": {"C11": 134, "C12": 61.7, "C13": 53.3, "C22": 144, "C23": 53.3, "C33": 117, "C44": 35.8, "C55": 35.7, "C66": 38.6, "C15": -2.8, "C25": 4.3, "C35": 0.9, "C46": -1.2}, "density_g_per_cm3": 4.41, "hydrostatic_bulk_modulus_GPa": 80.4, "bulk_modulus_bounds_GPa": [80.4, 81.3], "shear_modulus_bounds_GPa": [36.8, 37.2], "universal_anisotropy_index": 0.05, "bulk_over_shear_modulus": 2.19, "young_moduli_along_x_y_z_GPa": [97.5, 106, 89.0], "linear_compressibilities_along_x_y_z_per_TPa": [3.81, 3.37, 5.26], "longitudinal_sound_speed_km_per_s": 5.43, "transverse_sound_speed_km_per_s": 2.9, "mean_sound_speed_km_per_s": 3.24, "debye_temperature_K": 398, "minimum_lattice_thermal_conductivity_W_per_m_K": 1.1}, "structure": {"cell": {"a": 11.423, "b": 6.699, "c": 10.832, "beta": 117.26}, "sites": [["K", "4e", 0.0327, 0.0624, 0.2647], ["K", "4e", 0.1173, 0.7445, 0.0549], ["La", "4e", 0.321, 0.0824, 0.9142], ["La", "4e", 0.4802, 0.5463, 0.1795], ["B", "4e", 0.1941, 0.2469, 0.0879], ["B", "4e", 0.3029, 0.6536, 0.8537], ["O", "4e", 0.121, 0.1496, 0.9641], ["O", "4e", 0.1406, 0.1525, 0.6605], ["O", "4e", 0.1988, 0.7455, 0.8585], ["O", "4e", 0.332, 0.2424, 0.1388], ["O", "4e", 0.3495, 0.0327, 0.4118], ["O", "4e", 0.3659, 0.7491, 0.287], ["O", "4e", 0.4731, 0.6193, 0.5978]], "relaxed_in": "r²SCAN", "starting_structure": "a calculated one from the Materials Project"}, "ground_state": {"method": "r²SCAN", "program": "dft", "energy_above_hull_meV_per_atom": 0, "magnetic_order": "none"}, "run_times": {"this_property": ["r²SCAN relaxation in a fixed cell for the elastic constants, 5 runs (52 atoms, 32 k-points): from 5 s (5 steps) to 5 s (6 steps) on one H100 GPU, summing to 25 s.", "r²SCAN relaxation in a fixed cell for the elastic constants, 3 runs (52 atoms, 32 k-points): from 88 s (5 steps) to 7.5 min (6 steps) on 4 vCPUs (AMD EPYC), summing to 11 min.", "r²SCAN relaxation in a fixed cell for the elastic constants (52 atoms, 32 k-points, 3 steps): 32 s on 16 vCPUs (AMD EPYC).", "Together these used 51 vCPU-minutes and 25 s of an H100."]}}